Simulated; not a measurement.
{"formula": "CrRh2Ir", "space_group": "P4/mmm", "property": "relaxed structure and formation energy", "method": {"name": "r²SCAN", "program": "dft", "known_error": "On magnetic metals in our tests, it missed measured formation enthalpies by 0.08 eV per atom and volumes by 2% on average. Its competing phases and elements may have used any of our builds. Put on one zero, their energies agreed within 0.13 meV per atom in nine of ten, but about one magnetic run in fifty ended in another state."}, "notes": ["A learned potential took the relaxation's first steps, and DFT finished it. No distortion of lower symmetry was looked for, except any that an order of spins or orbitals brings, so the crystal may be unstable against one.", "The values with spin–orbit coupling rest on a further run, with no atom moved and the spins started along c. All the others leave it out.", "The hull is built from a list of measured and predicted phases of these elements, in the same method. Most of those were relaxed by a learned potential and then loosely by DFT, which in a few left the potential's cell as it was.", "In our tests the cohesive energies of 22 transition metals missed by 0.4 eV per atom on average, and a compound carries its elements' errors in proportion.", "The states at the Fermi level are averaged over about 0.1 eV.", "The formation energy is relative to antiferromagnetic bcc Cr, fcc Rh and fcc Ir.", "Our list of phases has no other structure of this formula, so none was compared.", "r²SCAN puts the magnetic metals Cr, Fe and Co too low in energy beside many of their compounds, so one that has been made can seem unstable, most of all where that element is among its competing phases. In our tests, the formation energies of CoSb, Co₂P, Zr₂Co, HfCo₂, FeGe, FeSi and Cr₃Si lay about 0.1 to 0.2 eV per atom above measured ones, but those of Pt's alloys with Cr or Fe (CrPt₃, FePt, FePt₃ and Fe₃Pt) lay about as far below.", "r²SCAN can give a metal moments that are too large, or that the real one lacks, and can choose the wrong order."], "caution": "Some of these results are doubtful; see the notes after them.", "structure": {"cell": {"a": 3.785, "c": 3.807}, "sites": [["Cr", "1a", 0, 0, 0], ["Rh", "2e", 0, 0.5, 0.5], ["Ir", "1c", 0.5, 0.5, 0]], "relaxed_in": "r²SCAN", "before_relaxation": {"source": "a calculated one from the Open Quantum Materials Database", "space_group": "P4/mmm", "cell": {"a": 3.784, "c": 3.815}, "sites": [["Cr", "1a", 0, 0, 0], ["Rh", "2e", 0, 0.5, 0.5], ["Ir", "1c", 0.5, 0.5, 0]]}}, "values": {"formation_energy_eV_per_atom": -0.18, "energy_above_hull_meV_per_atom": 6, "cohesive_energy_eV_per_atom": 5.55, "band_gap_eV": 0.0, "states_at_fermi_level_per_eV_per_atom": 0.9, "unenhanced_sommerfeld_coefficient_mJ_per_K2_per_mol_of_atoms": 2.12, "density_g_per_cm3": 13.7, "volume_Å3_per_atom": 13.64, "magnetic_order": "antiferromagnetic", "kind_of_order_is_decided_in_this_method": false, "net_moment_μB_per_formula_unit": 0.0, "formation_energy_with_spin_orbit_eV_per_atom": -0.183, "band_gap_with_spin_orbit_eV": 0.0, "states_at_fermi_level_with_spin_orbit_per_eV_per_atom": 0.92, "dimensions_of_bonding": 3, "is_polar": false, "nearest_neighbours_Å": {"Cr–Ir": 2.68, "Rh–Rh": 2.68}, "neighbours": {"Cr": "4 Ir at 2.68 Å and 8 Rh at 2.68 Å [cuboctahedron]", "Rh": "4 Rh at 2.68 Å, 4 Cr at 2.68 Å and 4 Ir at 2.68 Å [cuboctahedron]", "Ir": "4 Cr at 2.68 Å and 8 Rh at 2.68 Å [cuboctahedron]"}, "shortest_distances_of_other_pairs_Å": {"Cr–Cr": 3.79, "Ir–Ir": 3.79}, "lowest_mixture_of_other_formulas": [{"formula": "CrRh3", "space_group": "Pm-3m", "share_of_atoms": 0.667, "formation_energy_eV_per_atom": -0.155, "structure_is_from": "the Materials Project"}, {"formula": "CrIr3", "space_group": "Pm-3m", "share_of_atoms": 0.333, "formation_energy_eV_per_atom": -0.249, "structure_is_from": "the Materials Project"}], "energy_above_that_mixture_meV_per_atom": 6}, "notes_on_the_results": {"notes": ["The magnetic order is undecided, since the lowest states are too close to rank with confidence."]}, "run_times": {"relaxation_and_ground_state": ["The learned potential PET-OMat, first guess at the structure, which DFT may not use (4 atoms): 11 s on 4 vCPUs (AMD EPYC).", "r²SCAN single point, 2 runs (4 atoms, spin-polarised): 7 s (150 k-points) and 18 s (810 k-points, light settings) on 4 vCPUs (AMD EPYC).", "r²SCAN relaxation (4 atoms, 686 k-points, spin-polarised, 5 steps): 17 s on 4 vCPUs (AMD EPYC).", "r²SCAN relaxation, 3 runs (spin-polarised): from 8 s (8 atoms, 7×7×7 k-mesh, 4 steps) to 16 s (4 atoms, 3,920 k-points, 5 steps) on 16 vCPUs (AMD EPYC), summing to 37 s.", "r²SCAN single point, 9 runs (light settings): from 6 s (4 atoms, 810 k-points) to 20 s (8 atoms, 432 k-points, spin-polarised) on 4 vCPUs (AMD EPYC), summing to 1.8 min.", "r²SCAN single point, 2 runs (spin-polarised): 16 s (16 atoms, 224 k-points, light settings) and 16 s (8 atoms, 2,025 k-points) on 16 vCPUs (AMD EPYC).", "r²SCAN single point with band energies (8 atoms, 2,025 k-points, bands at 163 k-points, spin-polarised): 22 s on 16 vCPUs (AMD EPYC).", "r²SCAN single point with density of states (8 atoms, 6×6×6 k-mesh, 12×12×12 k-mesh for the density of states, spin-polarised): 11 s on 16 vCPUs (AMD EPYC).", "r²SCAN+SOC single point with density of states (8 atoms, 6×6×6 k-mesh, 12×12×12 k-mesh for the density of states): 25 s on 16 vCPUs (AMD EPYC).", "Together these used 45 vCPU-minutes."]}}